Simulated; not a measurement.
{"material": "amorphous Si₄O₅N₂", "defect": "interstitial Ag", "method": "These results are calculated by density functional theory, in the hybrid HSE06 unless a key names another functional. The film is modelled by 6 periodic cells, with no surface, which were chosen from 32 for a low energy, a wide gap and few dangling bonds. First learned NEP potentials quenched them from the melt at about 4 K/ps and a chosen density, with springs against gas molecules, and the learned PET-MAD-S 1.6 annealed those. r²SCAN then aged each by keeping whichever of over 100 local disturbances lowered it, and r²SCAN+rVV10 relaxed it to zero stress. Plain r²SCAN then relaxed its atoms once more. Each site is a random hollow of a cell. The film only relaxes about the defect, and isn't melted or annealed with it, so an impurity that was there during growth may be bonded otherwise. The search can move the defect by a bond or more, and to another place at each charge. Our plane-wave PAW DFT code relaxed each charge at fixed volume and spin, first in r²SCAN (500 eV) from distorted starts and from the neighbouring charges' structures, and then in HSE06 (450 eV) from the best of those, at the k-point (¼, ¼, ¼), with Γ too for the band edges. Spin–orbit coupling and zero-point motion are left out. Charged cells have Kumagai and Oba's correction, and vertical levels that of Gake et al., both in our own code, with the film's dielectric constants from perturbation theory in r²SCAN, at Γ in one to three of its cells.", "known_error": "In our tests, mostly on vacancies, H and main-group guests in oxides and nitrides, a site's thermodynamic level in HSE06 moved by 0.05 eV in VASP at the same structures (root mean square), by 0.2 in a cell four times as large, and by 0.2 with 60% more starts, which moved a mean of six sites by 0.1. Most hardly moved, and a few by 1 eV or more. Those starts moved HSE06's vertical levels by 0.4 eV, and formation energies in both HSE06 and r²SCAN by 0.2, apart from two sites in Si₃N₄. Where we compared them, HSE06's gaps of such cells lay from about 1.5 eV under measured ones (SiO₂ and AlN) to about 1 over (Nb₂O₅), so whether a level near an edge is in a real film's gap isn't settled.", "check_against_measurements": "We found no measured level of an identified defect in an amorphous nitride. In HSE06, eleven vertical levels in amorphous oxides were 0.9 eV from measured absorption, photoemission and detrapping energies (root mean square), which misses our bar of 0.6, though an absorption also has the attraction that these leave out. The error in a change was 1.2 eV, against 2.1 for predicting none. HSE06's thermodynamic levels in two silicate glasses failed against redox potentials in melts: under 80% of pairs were in order, and changes were worse than predicting none. A melt compensates each charge and these cells don't, and the errors follow the defect's charge, by about 1 eV for each unit.", "warnings": ["Some of these results are doubtful; see the notes after them."], "definitions": "A level is the Fermi level at which two relaxed charges are equal in energy, whatever barrier lies between them. A vertical level keeps the atoms of its first charge, and has no attraction between electron and hole. Each method's edges are its own highest filled and lowest empty levels of the same cell with nothing added. They can be tail states, and they and the film's own traps can lie on the miscoordinated atoms that a fast quench leaves. U is the level at which a charge gains an electron less that at which it loses one. It is given only at sites where every carrier is on or beside the defect, and the spin on the Ag changes in both steps with no bond between anions made or broken, so its mean needn't be the difference of the mean levels. A carrier counts as spread if under about half of it lies in a sphere of 15 atoms' volume. So small a cell can't hold a shallow, hydrogen-like state. A state with no unpaired electron is spin-restricted. Each method has its own state of each charge, which is the lowest that it found, except that one with a spread carrier has to be 0.7 eV lower to count, and one with a carrier trapped elsewhere 0.5 eV. Charges that weren't tried can be lower, as the film itself can trap further carriers. A bond is any contact within 0.45 Å of the covalent radii's sum that no third atom bridges at over 80°. Formation energies have the Fermi level at the method's own valence edge, and exchange atoms with fcc Ag. They leave out what the glass itself gained, where undoing the defect shows a gain. If the Ag held all the change, its formal valence would be the charge. An atom's spin or share is that in its Voronoi cell.", "charges_tried": ["+2", "+1", "0", "−1"], "charges_left_out_as_too_large_for_the_cell": ["+3"], "site": "3 of 6", "place_angstrom": [10.0, 1.98, 5.49], "the_host_cells_atoms_by_number_of_bonds_in_r2scan": {"N": {"2": 1, "3": 19}, "O": {"2": 49, "3": 1}, "Si": {"4": 40}}, "structure_before_relaxing_made_from_the_r2scan_host": {"lattice_angstrom": [[11.6, 0.267, -0.137], [0.267, 11.379, 0.111], [-0.137, 0.111, 11.269]], "positions_angstrom": {"N1": [10.66, 8.31, 9.76], "N2": [6.32, 10.65, 8.86], "N3": [9.03, 11.58, 1.66], "N4": [0.38, 2.73, 5.43], "N5": [5.75, 4.04, 0.46], "N6": [9.39, 2.13, 3.01], "N7": [0.46, 5.58, 5.05], "N8": [8.71, 9.1, 3.46], "N9": [8.63, 5.84, 7.69], "N10": [0.14, 0.65, 1.58], "N11": [6.67, 2.21, 2.33], "N12": [10.75, 4.31, 6.97], "N13": [6.75, 9.85, 6.01], "N14": [4.08, 11.04, 10.7], "N15": [3.14, 1.03, 8.37], "N16": [11.04, 7.17, 7.24], "N17": [11.23, 8.55, 4.75], "N18": [7.51, 11.49, 4.0], "N19": [1.23, 5.93, 2.29], "N20": [3.11, 2.29, 5.88], "O21": [8.53, 3.52, 9.01], "O22": [10.58, 6.41, 0.52], "O23": [11.06, 1.41, 7.45], "O24": [10.73, 4.4, 2.2], "O25": [3.9, 9.74, 8.29], "O26": [10.17, 6.84, 2.97], "O27": [8.75, 8.47, 7.62], "O28": [2.94, 11.08, 1.73], "O29": [3.9, 3.63, 8.17], "O30": [2.16, 3.85, 3.79], "O31": [10.66, 10.77, 3.22], "O32": [3.96, 5.94, 7.03], "O33": [4.07, 2.56, 1.99], "O34": [8.33, 3.08, 0.31], "O35": [1.47, 10.13, 3.6], "O36": [3.3, 7.2, 0.8], "O37": [1.34, 1.04, 10.48], "O38": [1.55, 10.59, 7.69], "O39": [4.62, 1.1, 4.02], "O40": [4.81, 9.13, 1.45], "O41": [5.85, 6.69, 0.59], "O42": [3.05, 4.59, 0.67], "O43": [1.83, 1.27, 3.64], "O44": [1.87, 7.54, 6.35], "O45": [5.56, 0.97, 6.52], "O46": [10.76, 10.06, 7.71], "O47": [6.25, 8.66, 4.02], "O48": [3.63, 11.07, 6.06], "O49": [3.56, 2.44, 10.71], "O50": [9.65, 4.41, 4.5], "O51": [1.16, 6.38, 10.83], "O52": [8.02, 4.45, 2.36], "O53": [11.61, 11.2, 5.51], "O54": [8.81, 10.16, 10.03], "O55": [7.75, 1.23, 9.98], "O56": [11.31, 10.87, 10.62], "O57": [6.25, 4.62, 7.84], "O58": [5.22, 0.18, 1.65], "O59": [1.4, 2.96, 7.97], "O60": [4.95, 8.57, 10.26], "O61": [7.26, 5.57, 10.06], "O62": [10.77, 5.58, 9.39], "O63": [6.6, 7.23, 6.44], "O64": [3.04, 6.22, 4.48], "O65": [4.67, 5.67, 9.63], "O66": [4.3, 8.2, 5.75], "O67": [10.1, 9.19, 1.02], "O68": [8.22, 11.56, 7.68], "O69": [10.29, 2.01, 10.48], "O70": [8.93, 7.15, 5.3], "Si71": [2.94, 1.07, 10.08], "Si72": [4.12, 3.39, 0.61], "Si73": [5.16, 1.51, 2.57], "Si74": [10.22, 0.91, 2.2], "Si75": [3.32, 6.95, 5.93], "Si76": [3.11, 10.95, 7.59], "Si77": [11.1, 5.98, 1.97], "Si78": [7.33, 9.91, 4.32], "Si79": [1.48, 0.11, 2.59], "Si80": [4.7, 5.01, 8.13], "Si81": [7.89, 1.13, 2.8], "Si82": [7.65, 4.85, 8.64], "Si83": [8.73, 2.47, 10.25], "Si84": [4.25, 1.02, 5.56], "Si85": [11.66, 11.25, 7.12], "Si86": [5.82, 5.58, 10.8], "Si87": [10.34, 5.67, 7.84], "Si88": [4.74, 7.85, 0.46], "Si89": [5.88, 8.44, 5.6], "Si90": [10.32, 8.54, 8.07], "Si91": [9.41, 10.02, 2.23], "Si92": [8.19, 7.19, 6.76], "Si93": [10.2, 9.68, 10.7], "Si94": [9.71, 7.88, 4.1], "Si95": [9.41, 3.85, 3.0], "Si96": [1.88, 2.52, 4.67], "Si97": [2.24, 5.98, 0.85], "Si98": [0.07, 2.6, 7.14], "Si99": [2.92, 2.53, 7.57], "Si100": [11.06, 4.46, 5.28], "Si101": [11.49, 0.99, 10.96], "Si102": [11.18, 6.78, 10.39], "Si103": [7.14, 3.5, 1.34], "Si104": [1.76, 5.41, 3.88], "Si105": [6.72, 11.09, 7.17], "Si106": [0.36, 7.08, 5.94], "Si107": [4.88, 10.02, 9.55], "Si108": [7.88, 11.23, 9.26], "Si109": [11.73, 10.12, 4.33], "Si110": [4.36, 10.63, 1.11], "Ag111": [10.0, 1.98, 5.49]}}, "gap_in_hse06_ev": 5.06, "gap_in_r2scan_ev": 4.09, "levels": [{"charges": "+2/+1", "above_valence_edge_in_hse06_ev": -0.77, "below_conduction_edge_in_hse06_ev": 5.84, "above_valence_edge_in_r2scan_ev": -1.32, "notes_on_hse06": ["Here it lies below the valence edge, so charge +2 is at best metastable.", "Here the spin changes on the atoms beside the Ag, and hardly on the Ag itself."]}, {"charges": "+1/0", "above_valence_edge_in_hse06_ev": 3.24, "below_conduction_edge_in_hse06_ev": 1.82, "above_valence_edge_in_r2scan_ev": 2.59}, {"charges": "0/−1", "above_valence_edge_in_hse06_ev": 2.69, "below_conduction_edge_in_hse06_ev": 2.37, "above_valence_edge_in_r2scan_ev": 2.18, "notes_on_hse06": ["Here a carrier lies mainly on the film's atoms beyond the defect's first neighbours at charge −1, in a trap that the film has anyway or that the defect made."]}, {"charges": "+1/−1", "above_valence_edge_in_hse06_ev": 2.97, "below_conduction_edge_in_hse06_ev": 2.1, "above_valence_edge_in_r2scan_ev": 2.39, "notes_on_hse06": ["Here a carrier lies mainly on the film's atoms beyond the defect's first neighbours at charge −1, in a trap that the film has anyway or that the defect made."]}], "vertical_levels": [{"from_charge": "+2", "to_charge": "+1", "above_valence_edge_in_hse06_ev": 0.28, "below_conduction_edge_in_hse06_ev": 4.78}, {"from_charge": "+1", "to_charge": "+2", "above_valence_edge_in_hse06_ev": -1.81, "below_conduction_edge_in_hse06_ev": 6.87, "notes_on_hse06": ["Here it lies within the valence band."]}, {"from_charge": "+1", "to_charge": "0", "above_valence_edge_in_hse06_ev": 4.34, "below_conduction_edge_in_hse06_ev": 0.72}, {"from_charge": "0", "to_charge": "+1", "above_valence_edge_in_hse06_ev": 1.4, "below_conduction_edge_in_hse06_ev": 3.67}, {"from_charge": "0", "to_charge": "−1", "above_valence_edge_in_hse06_ev": 4.84, "below_conduction_edge_in_hse06_ev": 0.22}], "states_in_hse06": [{"charge": "+2", "unpaired_electrons": 1, "carriers": "on or beside the defect", "formation_energy_in_r2scan_ev": 1.31, "correction_included_in_hse06_ev": 1.85, "bonds_of_the_added_Ag": "O at 2.38, N at 2.46 Å", "atoms_with_most_spin": [{"atom": "N18", "spin": 0.8, "from_the_added_atom_angstrom": 2.5, "bonds": "Si at 1.72, Si at 1.73, Ag at 2.46 Å"}], "unpaired_electrons_tried_in_either_method": [1], "starts": {"HSE06": 1, "r²SCAN": 13}, "largest_force_ev_per_angstrom": 0.017, "relaxed_positions_of_atoms_that_moved_over_0.15_angstrom": {"N18": [7.75, 11.48, 4.06], "O38": [1.58, 10.66, 7.54], "O39": [4.79, 1.13, 4.07], "O53": [11.45, 11.2, 5.48], "Ag111": [8.8, 1.31, 5.64]}}, {"charge": "+1", "unpaired_electrons": 0, "carriers": "on or beside the defect", "lowest_of_the_charges_tried_at_fermi_levels": "below 2.97 eV", "formation_energy_in_r2scan_ev": -0.01, "correction_included_in_hse06_ev": 0.6, "bonds_of_the_added_Ag": "N at 2.28, O at 2.36 Å", "other_minima": [{"uncorrected_energy_over_this_in_hse06_ev": 0.07, "unpaired_electrons": 0}], "unpaired_electrons_tried_in_either_method": [0, 2], "starts": {"HSE06": 2, "r²SCAN": 13}, "largest_force_ev_per_angstrom": 0.047, "relaxed_positions_of_atoms_that_moved_over_0.15_angstrom": {"N18": [7.68, 11.56, 4.12], "Ag111": [8.62, 1.26, 5.61]}}, {"charge": "0", "unpaired_electrons": 1, "carriers": "on or beside the defect", "formation_energy_in_r2scan_ev": 2.58, "bonds_of_the_added_Ag": "none", "atoms_with_most_spin": [{"atom": "Ag111", "spin": 0.7}], "other_minima": [{"uncorrected_energy_over_this_in_hse06_ev": -0.29, "unpaired_electrons": 1, "carriers": "some trapped elsewhere in the film"}], "unpaired_electrons_tried_in_either_method": [1], "starts": {"HSE06": 3, "r²SCAN": 22}, "largest_force_ev_per_angstrom": 0.017, "relaxed_positions_of_atoms_that_moved_over_0.15_angstrom": {"Ag111": [5.98, 4.6, 4.54]}}, {"charge": "−1", "unpaired_electrons": 0, "carriers": "some trapped elsewhere in the film", "lowest_of_the_charges_tried_at_fermi_levels": "above 2.97 eV", "formation_energy_in_r2scan_ev": 4.77, "correction_included_in_hse06_ev": 0.19, "bonds_of_the_added_Ag": "N at 2.33, O at 2.45, O at 2.45 Å", "shortest_new_or_shortened_unbridged_contacts_between_the_films_cations": ["Si74–Si109 at 2.47 Å"], "trapped_pairs": [{"what": "a pair of electrons", "mainly_on": [{"atom": "Si74", "share": 0.3, "from_the_added_atom_angstrom": 3.2, "bonds": "N at 1.75, N at 1.78, N at 1.78, Si at 2.47 Å"}, {"atom": "Si109", "share": 0.15, "from_the_added_atom_angstrom": 3.6, "bonds": "O at 1.65, O at 1.73, O at 1.73, N at 1.86, Si at 2.47 Å"}, {"atom": "O31", "share": 0.1, "from_the_added_atom_angstrom": 4.6, "bonds": "Si at 1.63, Si at 1.73 Å"}]}], "other_minima": [{"uncorrected_energy_over_this_in_hse06_ev": 0.58, "unpaired_electrons": 0, "carriers": "on or beside the defect"}, {"uncorrected_energy_over_this_in_hse06_ev": 1.68, "unpaired_electrons": 0, "carriers": "on or beside the defect"}], "unpaired_electrons_tried_in_either_method": [0], "starts": {"HSE06": 3, "r²SCAN": 22}, "largest_force_ev_per_angstrom": 0.03, "relaxed_positions_of_atoms_that_moved_over_0.15_angstrom": {"N3": [9.29, 11.44, 1.87], "N8": [8.79, 9.21, 3.59], "N11": [6.73, 2.07, 2.11], "O31": [11.11, 9.53, 2.54], "O35": [1.5, 10.29, 3.85], "O37": [1.25, 0.86, 10.49], "O38": [1.59, 10.67, 7.29], "O39": [4.73, 1.34, 4.07], "O43": [1.96, 1.36, 3.61], "O45": [5.6, 1.13, 6.55], "O46": [10.91, 10.04, 7.85], "O48": [3.84, 11.11, 6.07], "O53": [11.16, 11.13, 5.5], "O54": [8.82, 10.2, 9.76], "O56": [11.15, 10.75, 10.88], "O58": [5.15, 0.05, 1.82], "O67": [9.4, 9.0, 0.75], "O68": [8.13, 11.69, 7.65], "Si74": [10.41, 0.79, 2.61], "Si91": [9.55, 9.79, 2.16], "Si93": [10.01, 9.61, 10.67], "Si101": [11.41, 0.89, 11.1], "Si109": [11.52, 10.26, 4.05], "Ag111": [8.83, 1.06, 5.41]}}], "notes_on_the_results": {"warnings": ["HSE06 often shares a hole between two O in silica, as at five of our six sites of Al there, where spin resonance finds it on one."]}}